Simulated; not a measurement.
{"formula": "MoTeO6", "space_group": "R-3", "property": "phonon spectrum", "method": {"name": "harmonic phonons by finite displacements in r²SCAN", "program": "The DFT code for the forces and phonopy 4.13 for the interpolation, with our own scripts for the force constants and sums", "known_error": "In our tests of r²SCAN on insulators without moments, the highest optical frequency at Γ, without any longitudinal shift, was typically 1.3% from the measured one (91 crystals) and the entropy at 298 K 1.2% (62), with nine in ten within about 6 and 4%, but one soft polar mode was 30% too low."}, "notes": ["The force constants are from frozen waves at 4 distinct wavevectors, on a superlattice that is at least 10 Å across.", "The LO–TO splitting is from Born charges and ε∞ found by perturbation theory with r²SCAN.", "The sums over the modes are given whether or not the crystal survives to each temperature, and leave out anharmonicity and thermal expansion.", "An instability between the calculated wavevectors could be missed, as could a weak one to a uniform strain.", "The Debye temperature is that of a Debye spectrum with the same mean frequency, and can lie far from the usual one, which rests on the sound waves.", "The dispersion's lines are in the reciprocal axes of the conventional cell, and run from Γ up to the wave that doubles the primitive cell. A point with * is interpolated, which is least sure for the lowest branches, and can make a real mode imaginary. At ζ = 0 the longitudinal modes have their shift for that direction.", "Wavevectors q are in the reciprocal axes of the conventional cell.", "The values leave out spin–orbit coupling.", "The remaining notes are on the crystal's structure and ground state.", "The gap in r²SCAN is typically 20 to 30% too narrow, by our tests."], "values": {"has_imaginary_modes": false, "highest_frequency_cm-1": 942, "optical_frequencies_at_gamma_cm-1": [168, 168, 177, 192, 192, 261, 261, 279, 285, 424, 424, 424, 427, 429, 429, 633, 633, 655, 674, 674, 935], "frequencies_at_zone_boundary_cm-1": {"q = (0, 1/2, 1)": [71, 76, 90, 197, 206, 207, 239, 262, 288, 307, 323, 350, 358, 377, 442, 454, 471, 506, 636, 646, 657, 668, 861, 924], "q = (1/2, 0, 1/2)": [148, 150, 167, 174, 211, 214, 240, 254, 286, 290, 344, 357, 364, 375, 403, 419, 459, 468, 543, 573, 693, 713, 890, 941], "q = (0, 0, 3/2)": [157, 157, 170, 170, 216, 221, 272, 272, 276, 276, 323, 344, 398, 398, 420, 420, 427, 446, 573, 573, 713, 713, 890, 942]}, "dispersion_cm-1": {"(ζ, 0, 0)": {"ζ = 0": [0, 0, 0, 168, 177, 192, 192, 258, 261, 279, 285, 322, 424, 424, 427, 429, 429, 479, 633, 633, 655, 674, 896, 935], "ζ = 3/8*": [113, 119, 164, 180, 195, 216, 228, 246, 259, 296, 328, 344, 369, 396, 411, 437, 459, 479, 560, 593, 688, 698, 886, 940], "ζ = 3/4*": [88, 154, 173, 188, 204, 226, 242, 263, 283, 297, 308, 352, 368, 395, 416, 425, 456, 475, 574, 628, 645, 719, 887, 935], "ζ = 9/8*": [113, 128, 175, 181, 184, 227, 250, 252, 279, 285, 305, 365, 380, 400, 419, 438, 442, 455, 587, 594, 697, 701, 890, 938], "ζ = 3/2": [71, 76, 90, 197, 206, 207, 239, 262, 288, 307, 323, 350, 358, 377, 442, 454, 471, 506, 636, 646, 657, 668, 861, 924]}, "(ζ, ζ, 0)": {"ζ = 0": [0, 0, 0, 168, 177, 192, 192, 258, 261, 279, 285, 322, 424, 424, 427, 429, 429, 479, 633, 633, 655, 674, 896, 935], "ζ = 1/6*": [71, 118, 130, 179, 192, 206, 225, 243, 262, 288, 315, 338, 382, 411, 413, 435, 449, 483, 565, 623, 659, 703, 890, 941], "ζ = 1/4*": [88, 156, 164, 179, 204, 226, 233, 246, 275, 298, 323, 356, 366, 387, 409, 424, 463, 488, 552, 622, 652, 709, 885, 939], "ζ = 1/3*": [94, 144, 152, 193, 208, 224, 244, 261, 281, 313, 325, 345, 364, 378, 415, 424, 474, 494, 567, 634, 650, 702, 878, 932], "ζ = 1/2": [71, 76, 90, 197, 206, 207, 239, 262, 288, 307, 323, 350, 358, 377, 442, 454, 471, 506, 636, 646, 657, 668, 861, 924]}, "(0, 0, ζ)": {"ζ = 0": [0, 0, 0, 168, 168, 192, 192, 261, 261, 272, 285, 398, 424, 424, 424, 429, 429, 434, 633, 633, 674, 674, 896, 935], "ζ = 3/8*": [52, 52, 70, 169, 169, 205, 205, 265, 265, 268, 288, 400, 413, 415, 415, 433, 433, 441, 618, 618, 686, 686, 895, 937], "ζ = 3/4*": [99, 99, 134, 174, 174, 230, 230, 257, 275, 275, 295, 387, 403, 403, 413, 432, 432, 447, 595, 595, 701, 701, 893, 939], "ζ = 9/8*": [137, 137, 176, 176, 184, 242, 254, 254, 281, 281, 308, 362, 396, 396, 422, 426, 426, 447, 579, 579, 710, 710, 891, 941], "ζ = 3/2": [157, 157, 170, 170, 216, 221, 272, 272, 276, 276, 323, 344, 398, 398, 420, 420, 427, 446, 573, 573, 713, 713, 890, 942]}}, "density_of_states": {"bin_width_cm-1": 50, "percent_of_modes": [0, 4, 6, 9, 11, 11, 8, 9, 10, 8, 0, 4, 4, 6, 2, 0, 0, 4, 4]}, "mean_frequency_cm-1": 402, "mean_frequency_by_element_cm-1": {"Mo": 272, "Te": 248, "O": 449}, "debye_temperature_of_the_mean_frequency_K": 771, "widest_gap_cm-1": 142, "branch_groups": [{"branches": 18, "range_cm-1": [0, 506], "kinetic_energy_percent": {"O": 67, "Mo": 16, "Te": 16}}, {"branches": 4, "range_cm-1": [543, 719], "kinetic_energy_percent": {"O": 98}}, {"branches": 1, "range_cm-1": [861, 897], "kinetic_energy_percent": {"O": 94}}, {"branches": 1, "range_cm-1": [924, 942], "kinetic_energy_percent": {"O": 98}}], "zero_point_energy_meV_per_atom": 74.8, "vibrational_free_energy_meV_per_atom": {"50 K": 75, "100 K": 74, "200 K": 67, "298 K": 53, "600 K": -24, "1000 K": -180}, "vibrational_entropy_J_per_K_mol_atoms": {"50 K": 0.7, "100 K": 3.3, "200 K": 10.3, "298 K": 16.7, "600 K": 31.2, "1000 K": 43.2}, "isochoric_heat_capacity_J_per_K_mol_atoms": {"50 K": 1.8, "100 K": 6.4, "200 K": 14.0, "298 K": 18.1, "600 K": 22.7, "1000 K": 24.1}, "isochoric_specific_heat_at_298_K_J_per_g_K": 0.454, "mean_on_site_force_constant_N_per_m": {"Mo": 549, "Te": 653, "O": 237}, "rms_displacement_along_one_axis_at_298_K_Å": {"Mo": 0.054, "Te": 0.053, "O": 0.078}, "rms_displacement_along_one_axis_at_0_K_Å": {"Mo": 0.03, "Te": 0.028, "O": 0.056}, "rms_displacement_by_axis_at_298_K_Å": {"Mo": {"c": 0.053, "perpendicular to c": 0.055}, "Te": {"c": 0.053, "perpendicular to c": 0.054}, "O": {"c": 0.078, "perpendicular to c": 0.077}}}, "structure": {"cell": {"a": 5.05, "c": 13.12}, "sites": [["Mo", "3a", 0, 0, 0], ["Te", "3b", 0, 0, 0.5], ["O", "18f", -0.0002, 0.3927, 0.2506]], "relaxed_in": "r²SCAN", "starting_structure": "a calculated one from the Alexandria database"}, "ground_state": {"method": "r²SCAN", "program": "dft", "energy_above_hull_meV_per_atom": 56, "magnetic_order": "none"}, "notes_on_the_results": {"notes": ["The optical frequencies at Γ are without the shift of the longitudinal modes, which takes none above the highest.", "The zone's boundary is listed only where a wave doubles the cell. The softest mode there has 55% of its kinetic energy on Te, 33% on Mo and 12% on O. Te moves furthest."]}, "run_times": {"this_property": ["r²SCAN single point, 11 runs (8 atoms, 6×6×6 k-mesh): 8 to 18 s each on 4 vCPUs (AMD EPYC), summing to 2.7 min.", "r²SCAN single point, 32 runs (16 atoms, 108 k-points): 7 to 13 s each on 16 vCPUs, summing to 4.8 min.", "r²SCAN DFPT permittivity and Born charges with their ground state (8 atoms, 162 k-points, further k-points of its own for the field's response): 12 s on 16 vCPUs (AMD EPYC).", "phonopy, phonon spectrum and thermal properties from given force constants (8 atoms): 3 s on 4 vCPUs (Intel Xeon).", "phonopy, phonon density of states from given force constants (8 atoms): 2 s on 4 vCPUs (Intel Xeon).", "phonopy, phonon dispersion from given force constants (8 atoms): 1 s on 4 vCPUs (Intel Xeon).", "Together these used 91 vCPU-minutes."]}}